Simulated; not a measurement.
{"formula": "Cu2InAlS4", "space_group": "I-42m", "property": "point defect", "of": {"defect": "Cr on Cu's site"}, "method": {"name": "DD-RSH-CAM supercell at one k-point, with the atoms held where r²SCAN left them after a search in PBEsol, and corrected for its size", "program": "Our DFT code for the hybrid's energies, with VASP 6.6.1 for the search and the defect's orbitals, our DFT code for the band gap and the permittivities, and pydefect 0.10.1 for the correction", "known_error": "Only four levels of V to Ni in semiconductors were checked, which were 0.5 eV from measured ones on average and up to 1.2. Those checks against measurement, and any on this hybrid's levels in the notes, took its energies from VASP, and weren't repeated with our DFT code's, which are used here."}, "notes": ["Charges from +3 to −1 were calculated, in a supercell of 48 atoms whose images lie 10.1 Å apart. There, at one mean-value k-point, away from Γ, VASP relaxed 23 defect structures with PBEsol, and then, with r²SCAN, the best at each charge that the defect held. A relaxation stops, often at its first step in the second functional, once it is predicted to gain under 4 meV more in the first or 8 meV in the second, and that gain is counted. One that runs out of steps may have up to 50 meV left. The size correction (after Kumagai and Oba) uses a static permittivity of 8.7 to 9.8 by axis.", "Where Cr has a partly filled d or f shell, its levels are less sure, since its structures and spins are r²SCAN's, and a hybrid too can misplace such a shell.", "Only the nearest neighbours are listed, so longer bonds may be left out.", "The remaining notes are on the crystal's structure and ground state.", "r²SCAN puts Cu's and Ag's filled d levels too high, so such a compound's gap is typically 0.6 to 1.1 eV too narrow, and can close."], "values": {"host_band_gap_eV": 2.41, "stable_charges": [1, 0], "transition_levels": [{"charges": "+1/0", "above_valence_band_eV": 1.78, "below_conduction_band_eV": 0.63}]}, "structure": {"cell": {"a": 5.416, "c": 10.739}, "sites": [["Cu", "4d", 0, 0.5, 0.25], ["In", "2a", 0, 0, 0], ["Al", "2b", 0, 0, 0.5], ["S", "8i", 0.2325, 0.2325, 0.3689]], "relaxed_in": "r²SCAN", "starting_structure": "a calculated one from the Alexandria database"}, "ground_state": {"method": "r²SCAN", "program": "our DFT code", "energy_above_hull_meV_per_atom": 4, "magnetic_order": "none"}, "notes_on_the_results": {"notes": ["VASP then ran DD-RSH-CAM on three of the defect's structures and on the perfect cell, with the atoms held. Those are the states that were stable in r²SCAN or might become so, and the hybrid hasn't tested any other charge. The valence-band top is the perfect cell's highest level, moved by r²SCAN's step from its k-point to the true top, and the gap of 2.4 eV is DD-RSH-CAM's by our DFT code. DD-RSH-CAM's share of exact exchange falls from 100% at short range to 15% at long range, which is the inverse of the crystal's electronic permittivity, and is half way between at 0.4 Å. In our tests DD-RSH-CAM gives Cu₂O its measured gap, but makes those of CuCl, CuBr and CuI 0.5 to 0.8 eV too wide. Our DFT code then ran each of VASP's DD-RSH-CAM supercells again, with its own PAW files, starting from VASP's spins, and sought no other spin. The hybrid's energies and forces, the potentials for its size corrections and the perfect cell's levels are all our DFT code's. VASP's runs give only the shapes and heights of the defect's orbitals, which decide whether a state counts, and the atoms' shares of the spin.", "As the Fermi level rises through the gap, the defect's charge goes from +1 to 0. (+1/0) lies 1.78 eV above the valence-band top and 0.63 eV below the conduction-band bottom. No negative state was found to be stable in the gap.", "Counting from the valence-band top, the study from r²SCAN's energies, in HSE06's gap of 1.8 eV, has (+1/0) at 1.06 eV. That puts (+1/0) 0.70 eV below HSE06's conduction-band bottom.", "At a charge of +1, with four unpaired electrons and 97% of the atoms' spin on one Cr, it has 4 S at 2.37 to 2.41 Å, where Cu had 4 S at 2.31 Å. At a charge of 0, with five unpaired electrons and 94% of the atoms' spin on one Cr, it has 4 S at 2.42 Å, where Cu had 4 S at 2.31 Å.", "In DD-RSH-CAM some of the charge is in a band at a charge of +2, so that state is left out."]}, "run_times": {"this_property": ["Our DFT code, r²SCAN DFPT permittivity and Born charges with their ground state (8 atoms, 147 k-points, 9×9×9 k-mesh for the density and further k-points of its own for the field's response): 41 s on 16 vCPUs (AMD EPYC).", "Our DFT code, RPA@r²SCAN dielectric matrix at one q-point with its ground state (8 atoms, 4 k-points, 657 empty bands, 150 eV screening cutoff): 11 s on 16 vCPUs (AMD EPYC).", "Our DFT code, DD-RSH-CAM single point (8 atoms, 5×5×5 k-mesh): 43 s on 16 vCPUs (AMD EPYC).", "Our DFT code, DD-RSH-CAM's screened stand-in single point with band energies (8 atoms, 5×5×5 k-mesh, bands at 1 k-point): 54 s on 16 vCPUs (AMD EPYC).", "Our DFT code, r²SCAN single point (8 atoms, 75 k-points): 8 s on 4 vCPUs (AMD EPYC).", "Our DFT code, HSE06 single point with band energies (8 atoms, 5×5×5 k-mesh, bands at 1 k-point): 44 s on 16 vCPUs (AMD EPYC).", "Our DFT code, r²SCAN single point with band energies (8 atoms, 147 k-points, bands at 4 k-points): 9 s on 4 vCPUs (AMD EPYC).", "Our DFT code, r²SCAN DFPT Γ-point phonons, permittivity and Born charges with their ground state (8 atoms, 147 k-points, 9×9×9 k-mesh for the density and further k-points of its own for the field's response): 49 s on 16 vCPUs (AMD EPYC).", "pydefect, finite-size charge corrections, 28 runs: 2 to 4 s each on 4 vCPUs, summing to 63 s.", "Our DFT code, DD-RSH-CAM single point of a supercell, 4 runs (48 atoms, 1 k-point): from 58 s to 18 min (spin-polarised) on 4 vCPUs (Intel Xeon), summing to 34 min.", "Its runs, timed or not, include those on the perfect crystal, and the semilocal search for the defect's structures."]}}